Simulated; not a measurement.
{"formula": "Al2MoO6", "space_group": "P4_2/mnm", "property": "point defect", "of": {"defect": "interstitial H"}, "method": {"name": "HSE06 supercell at one k-point, with the atoms held where r²SCAN left them after a search in PBEsol, and corrected for its size", "program": "VASP 6.6.1, with our DFT code for the band gap and the permittivities, and pydefect 0.10.1 for the correction"}, "notes": ["Charges from +1 to −1 were calculated, in a supercell of 90 atoms whose images lie 9.7 Å apart. There, at one mean-value k-point, away from Γ, VASP relaxed eleven defect structures with PBEsol, and then, with r²SCAN, the best at each charge that the defect held. A relaxation stops, often at its first step in the second functional, once it is predicted to gain under 4 meV more in the first or 8 meV in the second, and that gain is counted. One that runs out of steps may have up to 50 meV left. The size correction (after Kumagai and Oba) uses a static permittivity of 25.", "Only its likeliest places were calculated, so a lower one may have been missed. Only the nearest neighbours are listed, so longer bonds may be left out.", "The remaining notes are on the crystal's structure and ground state.", "The gap in r²SCAN is typically 20 to 30% too narrow, by our tests."], "caution": "Some of these results are doubtful; see the notes after them.", "structure": {"cell": {"a": 4.487, "c": 8.572}, "sites": [["Al", "4e", 0, 0, 0.336], ["Mo", "2a", 0, 0, 0], ["O", "4f", 0.305, 0.305, 0], ["O", "8j", 0.3019, 0.3019, 0.3338]], "relaxed_in": "r²SCAN", "starting_structure": "a calculated one from the Alexandria database"}, "values": {"host_band_gap_eV": 2.21, "stable_charges": [1, 0], "further_charges_may_be_stable": true, "transition_levels": [{"charges": "+1/0", "above_valence_band_eV": null, "below_conduction_band_eV": null}]}, "ground_state": {"method": "r²SCAN", "program": "our DFT code", "energy_above_hull_meV_per_atom": 60, "magnetic_order": "none"}, "notes_on_the_results": {"notes": ["VASP then ran HSE06 on two of the defect's structures and on the perfect cell, with the atoms held. Those are the states that were stable in r²SCAN or might become so, and the hybrid hasn't tested any other charge. The valence-band top is the perfect cell's highest level, moved by r²SCAN's step from its k-point to the true top, and the gap of 2.2 eV is HSE06's by our DFT code.", "As the Fermi level rises through the gap, the defect's charge goes from +1 to 0. (+1/0) isn't settled: at a charge of 0, the study in r²SCAN, with self-interaction taken out, traps its electron, and the hybrid binds it less than that study does, and by under 0.6 eV if at all, on a structure from that study. It isn't known whether the defect can turn negative.", "Counting from the valence-band top, the study from r²SCAN's energies, in the same gap, has (+1/0) at 1.75 eV. That study's energy at a charge of 0 isn't plain r²SCAN's, whose self-interaction tends to spread a carrier. The trapped electron's energy is taken from its orbital, as calculated in the same structure without that carrier.", "At a charge of +1, it has 1 O at 0.99 Å.", "With self-interaction taken out, the study in r²SCAN traps an electron 0.46 eV from the conduction-band bottom, at a charge of 0. Methods can differ by half an eV or more on such a carrier, even on one structure.", "These further numbers aren't settled. A state at a charge of 0 isn't counted, since a carrier is bound less than in r²SCAN with its self-interaction taken out. If it is counted, then by HSE06's own states, at +1 and 0, (+1/0) lies 0.23 eV below the conduction-band bottom.", "No starting structure put a second electron into the first one's distortion, so a state with two may lie lower than any here, which would deepen its level or add one."], "on_the_method": {"known_error": "This sort of defect wasn't checked systematically, but donors' levels deeper than 0.1 eV were 0.3 eV from measured ones on average, and anion vacancies' 0.5 eV."}}, "run_times": {"this_property": ["Our DFT code, r²SCAN single point (18 atoms, 75 k-points): 9 s on 4 vCPUs (AMD EPYC).", "Our DFT code, HSE06 single point (18 atoms, 108 k-points): 31 s on 16 vCPUs (AMD EPYC).", "Our DFT code, r²SCAN single point with band energies (18 atoms, 128 k-points, bands at 4 k-points): 13 s on 4 vCPUs (Intel Xeon Platinum 8375C).", "Our DFT code, r²SCAN DFPT Γ-point phonons, permittivity and Born charges with their ground state (18 atoms, 128 k-points, further k-points of its own for the field's response): 5 s on one H100 GPU.", "pydefect, finite-size charge corrections, 16 runs: 2 to 4 s each on 4 vCPUs (AMD EPYC), summing to 38 s.", "Its runs, timed or not, include those on the perfect crystal, and the semilocal search for the defect's structures."]}}